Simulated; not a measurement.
{"formula": "Y2Ga9Sn", "space_group": "P4/mmm", "property": "electric field gradients and quadrupole couplings", "method": {"name": "r²SCAN", "program": "dft", "known_error": "In our tests on 74 crystals, 83 quadrupole couplings of various elements lay typically 10% from the measured ones, and within 25% four times in five, though small ones can be far off."}, "notes": ["The gradients are for atoms at rest. Vzz is the tensor's principal value of largest size. A coupling is the size of eQVzz/h, for the isotope's tabulated quadrupole moment Q (Stone, IAEA, INDC(NDS)-0833, 2021). A site's number counts its element's sites in the structure's order.", "Spin–orbit coupling is left out, which can move the gradients at and beside Sn. In our tests it moved some heavy elements' by next to nothing, and Bi's in Bi₂Se₃ by over half.", "The remaining notes are on the crystal's structure and ground state.", "r²SCAN puts grey tin, the reference for Sn, about 0.1 eV per atom too far below white tin, the metal (against the real difference in Mehl et al., arXiv:2010.07168). So a metal's formation energy can be about 0.1 eV too high for each Sn atom, as our fit to measured intermetallics also finds, with a wide scatter. That changes its energy above the hull only where elemental Sn is a competing phase."], "caution": "Some of these results are doubtful; see the notes after them.", "structure": {"cell": {"a": 4.257, "c": 13.03}, "sites": [["Y", "2g", 0, 0, 0.3387], ["Ga", "1c", 0.5, 0.5, 0], ["Ga", "2e", 0, 0.5, 0.5], ["Ga", "2h", 0.5, 0.5, 0.3413], ["Ga", "4i", 0, 0.5, 0.1697], ["Sn", "1a", 0, 0, 0]], "relaxed_in": "r²SCAN", "starting_structure": "a calculated one from the Alexandria database"}, "values": {"sites": {"Y": {"Vzz_1e21_V_per_m2": null}, "Ga1": {"Vzz_1e21_V_per_m2": -1.46, "asymmetry": 0.0, "Vzz_axis": "along c", "isotope": "69Ga", "quadrupole_coupling_size_MHz": 6.04, "highest_NQR_line_MHz": 3.02}, "Ga2": {"Vzz_1e21_V_per_m2": 7.0, "asymmetry": 0.05, "Vzz_axis": "at right angles to c", "isotope": "69Ga", "quadrupole_coupling_size_MHz": 29.0, "highest_NQR_line_MHz": 14.5}, "Ga3": {"Vzz_1e21_V_per_m2": 7.78, "asymmetry": 0.0, "Vzz_axis": "along c", "isotope": "69Ga", "quadrupole_coupling_size_MHz": 32.2, "highest_NQR_line_MHz": 16.1}, "Ga4": {"Vzz_1e21_V_per_m2": 4.0, "asymmetry": 0.33, "Vzz_axis": "at right angles to c", "isotope": "69Ga", "quadrupole_coupling_size_MHz": 16.5, "highest_NQR_line_MHz": 8.41}, "Sn": {"Vzz_1e21_V_per_m2": 7.73, "asymmetry": 0.0}}}, "ground_state": {"method": "r²SCAN", "program": "dft", "energy_above_hull_meV_per_atom": 150, "magnetic_order": "none"}, "notes_on_the_results": {"notes": ["In 10²¹ V/m², Vzz comes out as +0.37 (asymmetry 0.00) at Y. That isn't given as a value, since it changes much with the k-points.", "At Ga4, a coarser mesh of k-points changes the gradient by 8%.", "By Löwdin's projections, Ga2's p orbital along the axis of Vzz holds 0.57 electrons, and the two across it 0.73 each on average; Ga3's p orbital along the axis of Vzz holds 0.54 electrons, and the two across it 0.72 each on average; Ga4's p orbital along the axis of Vzz holds 0.56 electrons, and the two across it 0.65 each on average. These counts move charge from anions to cations, so they compare only between sites with like neighbours, and to about 0.03 electron. In our tests an imbalance of under 0.2 electron followed the gradient poorly.", "At Sn, a coarser mesh of k-points may change the gradient by up to a quarter, or by 0.04 × 10²¹ V/m² where it is small."]}, "run_times": {"this_property": ["r²SCAN single point with electric field gradients (12 atoms, 768 k-points): 12 s on 16 vCPUs (Intel Xeon).", "r²SCAN single point with electric field gradients (12 atoms, 384 k-points): 36 s on 4 vCPUs (Intel Xeon).", "r²SCAN single point (12 atoms, 384 k-points): 50 s on 4 vCPUs (Intel Xeon).", "Together these used 8.9 vCPU-minutes."]}}